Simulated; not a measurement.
{"series": "on β-Si₃N₄(0001) with 6.0 OH and 6.0 NH per nm²: MMe₃ binds at O–H and loses Me as CH₄", "what_changes": "the central atom M", "about": "These values are gathered from the members' own records, and the series may have further members that aren't given here. A pair of members is compared in the methods that have both. The methods disagree on it if two put it in opposite orders, each by more than any stated margin, and it's otherwise too close to tell if one is within that margin. Signs are counted likewise. A percentage is null where the mean size is within the margin. Agreement between methods doesn't show that they're right.", "quantities": [{"quantity": "the barrier from the lowest earlier minimum on the surface to the saddle, in eV", "methods_and_checks": ["Plane-wave PAW DFT on slabs in VASP 6.6.1, with no zero-point terms. A learned potential proposed the structures, r²SCAN+rVV10 converged them, and any other method is a single point on those. This sort of step missed our check against measurements. Against 4 measured apparent activation energies, of silanes with silica's OH and of water with Al–CH₃, with zero-point terms added, r²SCAN+rVV10 was off by 0.27 eV on average (31% of their mean size), and too low in 2. On the same structures the error was 0.26 eV (30%) in HSE06-D3(BJ), 0.28 eV (33%) in rev-vdW-DF2, 0.48 eV (56%) in RPBE. Of 5 differences over 0.3 eV between those cases, r²SCAN+rVV10 had the right sign in 3, and was off by 0.45 eV (55%) on average. One reference was measured in supercritical CO₂, and one is our slope through two measured rates. No barrier of a metal precursor, or on a nitride, was checked. As a rough test of energies, one molecule's ligand exchanges in r²SCAN+rVV10 released this share of a whole cycle's measured heat, which includes the film's condensation: 72% for Al₂O₃. These checks, and any counts of repeated searches, are from calculations in our DFT code, another code. On our DFT code's structures for 81 cases, VASP's barriers and energies differed from that code's by a mean 0.016 eV in r²SCAN+rVV10 (1.4% of their mean size), by 0.009 eV or less in HSE06-D3(BJ) and RPBE (under 1%), and by 0.031 eV in rev-vdW-DF2 (3%). In the 38 quickest of 64 cases that were repeated whole, r²SCAN+rVV10's values differed by a median 0.013 eV (1%). But three of those searches ended with another path or site, and had values up to fourfold, or 1.5 eV, apart. RPBE has no dispersion term, so can put a state that dispersion binds, as it does a large adsorbed molecule, far too high. The methods' agreement is therefore also counted without it. A value “on a cluster” is a hybrid's on the slab, corrected to the named method on a cluster that is cut from it, and so isn't independent of that hybrid's."], "members": [{"member": "Al (monomer)", "r²SCAN+rVV10": 0.63, "CCSD(T) on a cluster": 0.79, "HSE06-D3(BJ)": 0.66, "rev-vdW-DF2": 0.58, "RPBE": 0.54, "ωB97M-V on a cluster": 0.76}, {"member": "In", "r²SCAN+rVV10": 0.6, "CCSD(T) on a cluster": 0.8, "HSE06-D3(BJ)": 0.65, "rev-vdW-DF2": 0.52, "RPBE": 0.57, "ωB97M-V on a cluster": 0.77}], "agreement": {"margin": 0.03, "all methods but CCSD(T) on a cluster and RPBE and ωB97M-V on a cluster": {"on_each_member's_sign": {"agree": 2, "disagree": 0}, "on_each_pair's_order": {"agree": 0, "disagree": 0, "too_close_to_tell": 1}}, "all methods": {"on_each_member's_sign": {"agree": 2, "disagree": 0}, "on_each_pair's_order": {"agree": 0, "disagree": 0, "too_close_to_tell": 1}}, "HSE06-D3(BJ) against r²SCAN+rVV10": {"on_each_member's_sign": {"agree": 2, "disagree": 0}, "on_each_pair's_order": {"agree": 0, "disagree": 0, "too_close_to_tell": 1}, "mean_difference": 0.04, "mean_absolute_difference_as_percent_of_the_mean_size": 6.5, "mean_absolute_difference_in_changes_between_members_as_percent_of_their_mean_size": 66.7}, "rev-vdW-DF2 against r²SCAN+rVV10": {"on_each_member's_sign": {"agree": 2, "disagree": 0}, "on_each_pair's_order": {"agree": 0, "disagree": 0, "too_close_to_tell": 1}, "mean_difference": -0.065, "mean_absolute_difference_as_percent_of_the_mean_size": 10.6, "mean_absolute_difference_in_changes_between_members_as_percent_of_their_mean_size": 100.0}, "CCSD(T) on a cluster against r²SCAN+rVV10": {"on_each_member's_sign": {"agree": 2, "disagree": 0}, "on_each_pair's_order": {"agree": 0, "disagree": 0, "too_close_to_tell": 1}, "mean_difference": 0.18, "mean_absolute_difference_as_percent_of_the_mean_size": 29.3, "mean_absolute_difference_in_changes_between_members_as_percent_of_their_mean_size": 133.3}, "RPBE against r²SCAN+rVV10": {"on_each_member's_sign": {"agree": 2, "disagree": 0}, "on_each_pair's_order": {"agree": 0, "disagree": 0, "too_close_to_tell": 1}, "mean_difference": -0.06, "mean_absolute_difference_as_percent_of_the_mean_size": 9.8, "mean_absolute_difference_in_changes_between_members_as_percent_of_their_mean_size": 200.0}, "ωB97M-V on a cluster against r²SCAN+rVV10": {"on_each_member's_sign": {"agree": 2, "disagree": 0}, "on_each_pair's_order": {"agree": 0, "disagree": 0, "too_close_to_tell": 1}, "mean_difference": 0.15, "mean_absolute_difference_as_percent_of_the_mean_size": 24.4, "mean_absolute_difference_in_changes_between_members_as_percent_of_their_mean_size": 133.3}}}, {"quantity": "the largest rise on the whole way from the reactants to the products, any desorption included, in eV", "methods_and_checks": ["Plane-wave PAW DFT on slabs in VASP 6.6.1, with no zero-point terms. A learned potential proposed the structures, r²SCAN+rVV10 converged them, and any other method is a single point on those. This sort of step missed our check against measurements. Against 4 measured apparent activation energies, of silanes with silica's OH and of water with Al–CH₃, with zero-point terms added, r²SCAN+rVV10 was off by 0.27 eV on average (31% of their mean size), and too low in 2. On the same structures the error was 0.26 eV (30%) in HSE06-D3(BJ), 0.28 eV (33%) in rev-vdW-DF2, 0.48 eV (56%) in RPBE. Of 5 differences over 0.3 eV between those cases, r²SCAN+rVV10 had the right sign in 3, and was off by 0.45 eV (55%) on average. One reference was measured in supercritical CO₂, and one is our slope through two measured rates. No barrier of a metal precursor, or on a nitride, was checked. As a rough test of energies, one molecule's ligand exchanges in r²SCAN+rVV10 released this share of a whole cycle's measured heat, which includes the film's condensation: 72% for Al₂O₃. These checks, and any counts of repeated searches, are from calculations in our DFT code, another code. On our DFT code's structures for 81 cases, VASP's barriers and energies differed from that code's by a mean 0.016 eV in r²SCAN+rVV10 (1.4% of their mean size), by 0.009 eV or less in HSE06-D3(BJ) and RPBE (under 1%), and by 0.031 eV in rev-vdW-DF2 (3%). In the 38 quickest of 64 cases that were repeated whole, r²SCAN+rVV10's values differed by a median 0.013 eV (1%). But three of those searches ended with another path or site, and had values up to fourfold, or 1.5 eV, apart. RPBE has no dispersion term, so can put a state that dispersion binds, as it does a large adsorbed molecule, far too high. The methods' agreement is therefore also counted without it. A value “on a cluster” is a hybrid's on the slab, corrected to the named method on a cluster that is cut from it, and so isn't independent of that hybrid's."], "members": [{"member": "Al (monomer)", "r²SCAN+rVV10": 0.63, "CCSD(T) on a cluster": 0.79, "HSE06-D3(BJ)": 0.66, "rev-vdW-DF2": 0.58, "RPBE": 0.54, "ωB97M-V on a cluster": 0.76}, {"member": "In", "r²SCAN+rVV10": 0.6, "CCSD(T) on a cluster": 0.8, "HSE06-D3(BJ)": 0.65, "rev-vdW-DF2": 0.52, "RPBE": 0.72, "ωB97M-V on a cluster": 0.77}], "agreement": {"margin": 0.03, "all methods but CCSD(T) on a cluster and RPBE and ωB97M-V on a cluster": {"on_each_member's_sign": {"agree": 2, "disagree": 0}, "on_each_pair's_order": {"agree": 0, "disagree": 0, "too_close_to_tell": 1}}, "all methods": {"on_each_member's_sign": {"agree": 2, "disagree": 0}, "on_each_pair's_order": {"agree": 0, "disagree": 1}}, "HSE06-D3(BJ) against r²SCAN+rVV10": {"on_each_member's_sign": {"agree": 2, "disagree": 0}, "on_each_pair's_order": {"agree": 0, "disagree": 0, "too_close_to_tell": 1}, "mean_difference": 0.04, "mean_absolute_difference_as_percent_of_the_mean_size": 6.5, "mean_absolute_difference_in_changes_between_members_as_percent_of_their_mean_size": 66.7}, "rev-vdW-DF2 against r²SCAN+rVV10": {"on_each_member's_sign": {"agree": 2, "disagree": 0}, "on_each_pair's_order": {"agree": 0, "disagree": 0, "too_close_to_tell": 1}, "mean_difference": -0.065, "mean_absolute_difference_as_percent_of_the_mean_size": 10.6, "mean_absolute_difference_in_changes_between_members_as_percent_of_their_mean_size": 100.0}, "CCSD(T) on a cluster against r²SCAN+rVV10": {"on_each_member's_sign": {"agree": 2, "disagree": 0}, "on_each_pair's_order": {"agree": 0, "disagree": 0, "too_close_to_tell": 1}, "mean_difference": 0.18, "mean_absolute_difference_as_percent_of_the_mean_size": 29.3, "mean_absolute_difference_in_changes_between_members_as_percent_of_their_mean_size": 133.3}, "RPBE against r²SCAN+rVV10": {"on_each_member's_sign": {"agree": 2, "disagree": 0}, "on_each_pair's_order": {"agree": 0, "disagree": 0, "too_close_to_tell": 1}, "mean_difference": 0.015, "mean_absolute_difference_as_percent_of_the_mean_size": 17.1, "mean_absolute_difference_in_changes_between_members_as_percent_of_their_mean_size": 700.0}, "ωB97M-V on a cluster against r²SCAN+rVV10": {"on_each_member's_sign": {"agree": 2, "disagree": 0}, "on_each_pair's_order": {"agree": 0, "disagree": 0, "too_close_to_tell": 1}, "mean_difference": 0.15, "mean_absolute_difference_as_percent_of_the_mean_size": 24.4, "mean_absolute_difference_in_changes_between_members_as_percent_of_their_mean_size": 133.3}}}, {"quantity": "the saddle's energy from the gas, in eV", "methods_and_checks": ["Plane-wave PAW DFT on slabs in VASP 6.6.1, with no zero-point terms. A learned potential proposed the structures, r²SCAN+rVV10 converged them, and any other method is a single point on those. This sort of step missed our check against measurements. Against 4 measured apparent activation energies, of silanes with silica's OH and of water with Al–CH₃, with zero-point terms added, r²SCAN+rVV10 was off by 0.27 eV on average (31% of their mean size), and too low in 2. On the same structures the error was 0.26 eV (30%) in HSE06-D3(BJ), 0.28 eV (33%) in rev-vdW-DF2, 0.48 eV (56%) in RPBE. Of 5 differences over 0.3 eV between those cases, r²SCAN+rVV10 had the right sign in 3, and was off by 0.45 eV (55%) on average. One reference was measured in supercritical CO₂, and one is our slope through two measured rates. No barrier of a metal precursor, or on a nitride, was checked. As a rough test of energies, one molecule's ligand exchanges in r²SCAN+rVV10 released this share of a whole cycle's measured heat, which includes the film's condensation: 72% for Al₂O₃. These checks, and any counts of repeated searches, are from calculations in our DFT code, another code. On our DFT code's structures for 81 cases, VASP's barriers and energies differed from that code's by a mean 0.016 eV in r²SCAN+rVV10 (1.4% of their mean size), by 0.009 eV or less in HSE06-D3(BJ) and RPBE (under 1%), and by 0.031 eV in rev-vdW-DF2 (3%). In the 38 quickest of 64 cases that were repeated whole, r²SCAN+rVV10's values differed by a median 0.013 eV (1%). But three of those searches ended with another path or site, and had values up to fourfold, or 1.5 eV, apart. RPBE has no dispersion term, so can put a state that dispersion binds, as it does a large adsorbed molecule, far too high. The methods' agreement is therefore also counted without it. A value “on a cluster” is a hybrid's on the slab, corrected to the named method on a cluster that is cut from it, and so isn't independent of that hybrid's."], "members": [{"member": "Al (monomer)", "r²SCAN+rVV10": -0.58, "CCSD(T) on a cluster": -0.42, "HSE06-D3(BJ)": -0.53, "rev-vdW-DF2": -0.44, "RPBE": 0.44, "ωB97M-V on a cluster": -0.44}, {"member": "In", "r²SCAN+rVV10": -0.21, "CCSD(T) on a cluster": -0.09, "HSE06-D3(BJ)": -0.21, "rev-vdW-DF2": -0.15, "RPBE": 0.72, "ωB97M-V on a cluster": -0.11}], "agreement": {"margin": 0.03, "all methods but CCSD(T) on a cluster and RPBE and ωB97M-V on a cluster": {"on_each_member's_sign": {"agree": 2, "disagree": 0}, "on_each_pair's_order": {"agree": 1, "disagree": 0}}, "all methods": {"on_each_member's_sign": {"agree": 0, "disagree": 2}, "on_each_pair's_order": {"agree": 1, "disagree": 0}}, "HSE06-D3(BJ) against r²SCAN+rVV10": {"on_each_member's_sign": {"agree": 2, "disagree": 0}, "on_each_pair's_order": {"agree": 1, "disagree": 0}, "mean_difference": 0.025, "mean_absolute_difference_as_percent_of_the_mean_size": 6.3, "mean_absolute_difference_in_changes_between_members_as_percent_of_their_mean_size": 13.5}, "rev-vdW-DF2 against r²SCAN+rVV10": {"on_each_member's_sign": {"agree": 2, "disagree": 0}, "on_each_pair's_order": {"agree": 1, "disagree": 0}, "mean_difference": 0.1, "mean_absolute_difference_as_percent_of_the_mean_size": 25.3, "mean_absolute_difference_in_changes_between_members_as_percent_of_their_mean_size": 21.6}, "CCSD(T) on a cluster against r²SCAN+rVV10": {"on_each_member's_sign": {"agree": 2, "disagree": 0}, "on_each_pair's_order": {"agree": 1, "disagree": 0}, "mean_difference": 0.14, "mean_absolute_difference_as_percent_of_the_mean_size": 35.4, "mean_absolute_difference_in_changes_between_members_as_percent_of_their_mean_size": 10.8}, "RPBE against r²SCAN+rVV10": {"on_each_member's_sign": {"agree": 0, "disagree": 2}, "on_each_pair's_order": {"agree": 1, "disagree": 0}, "mean_difference": 0.975, "mean_absolute_difference_as_percent_of_the_mean_size": 246.8, "mean_absolute_difference_in_changes_between_members_as_percent_of_their_mean_size": 24.3}, "ωB97M-V on a cluster against r²SCAN+rVV10": {"on_each_member's_sign": {"agree": 2, "disagree": 0}, "on_each_pair's_order": {"agree": 1, "disagree": 0}, "mean_difference": 0.12, "mean_absolute_difference_as_percent_of_the_mean_size": 30.4, "mean_absolute_difference_in_changes_between_members_as_percent_of_their_mean_size": 10.8}}}, {"quantity": "the adsorption energy, in eV", "methods_and_checks": ["Plane-wave PAW DFT on slabs in VASP 6.6.1, with no zero-point terms. A learned potential proposed the structures, r²SCAN+rVV10 converged them, and any other method is a single point on those. This sort of step missed our check against measurements. Against 4 measured apparent activation energies, of silanes with silica's OH and of water with Al–CH₃, with zero-point terms added, r²SCAN+rVV10 was off by 0.27 eV on average (31% of their mean size), and too low in 2. On the same structures the error was 0.26 eV (30%) in HSE06-D3(BJ), 0.28 eV (33%) in rev-vdW-DF2, 0.48 eV (56%) in RPBE. Of 5 differences over 0.3 eV between those cases, r²SCAN+rVV10 had the right sign in 3, and was off by 0.45 eV (55%) on average. One reference was measured in supercritical CO₂, and one is our slope through two measured rates. No barrier of a metal precursor, or on a nitride, was checked. As a rough test of energies, one molecule's ligand exchanges in r²SCAN+rVV10 released this share of a whole cycle's measured heat, which includes the film's condensation: 72% for Al₂O₃. These checks, and any counts of repeated searches, are from calculations in our DFT code, another code. On our DFT code's structures for 81 cases, VASP's barriers and energies differed from that code's by a mean 0.016 eV in r²SCAN+rVV10 (1.4% of their mean size), by 0.009 eV or less in HSE06-D3(BJ) and RPBE (under 1%), and by 0.031 eV in rev-vdW-DF2 (3%). In the 38 quickest of 64 cases that were repeated whole, r²SCAN+rVV10's values differed by a median 0.013 eV (1%). But three of those searches ended with another path or site, and had values up to fourfold, or 1.5 eV, apart. RPBE has no dispersion term, so can put a state that dispersion binds, as it does a large adsorbed molecule, far too high. The methods' agreement is therefore also counted without it. A value “on a cluster” is a hybrid's on the slab, corrected to the named method on a cluster that is cut from it, and so isn't independent of that hybrid's."], "members": [{"member": "Al (monomer)", "r²SCAN+rVV10": -1.2, "CCSD(T) on a cluster": -1.21, "HSE06-D3(BJ)": -1.19, "rev-vdW-DF2": -1.02, "RPBE": -0.1, "ωB97M-V on a cluster": -1.2}, {"member": "In", "r²SCAN+rVV10": -0.81, "CCSD(T) on a cluster": -0.89, "HSE06-D3(BJ)": -0.86, "rev-vdW-DF2": -0.67, "RPBE": 0.14, "ωB97M-V on a cluster": -0.88}], "agreement": {"margin": 0.03, "all methods but CCSD(T) on a cluster and RPBE and ωB97M-V on a cluster": {"on_each_member's_sign": {"agree": 2, "disagree": 0}, "on_each_pair's_order": {"agree": 1, "disagree": 0}}, "all methods": {"on_each_member's_sign": {"agree": 1, "disagree": 1}, "on_each_pair's_order": {"agree": 1, "disagree": 0}}, "HSE06-D3(BJ) against r²SCAN+rVV10": {"on_each_member's_sign": {"agree": 2, "disagree": 0}, "on_each_pair's_order": {"agree": 1, "disagree": 0}, "mean_difference": -0.02, "mean_absolute_difference_as_percent_of_the_mean_size": 3.0, "mean_absolute_difference_in_changes_between_members_as_percent_of_their_mean_size": 15.4}, "rev-vdW-DF2 against r²SCAN+rVV10": {"on_each_member's_sign": {"agree": 2, "disagree": 0}, "on_each_pair's_order": {"agree": 1, "disagree": 0}, "mean_difference": 0.16, "mean_absolute_difference_as_percent_of_the_mean_size": 15.9, "mean_absolute_difference_in_changes_between_members_as_percent_of_their_mean_size": 10.3}, "CCSD(T) on a cluster against r²SCAN+rVV10": {"on_each_member's_sign": {"agree": 2, "disagree": 0}, "on_each_pair's_order": {"agree": 1, "disagree": 0}, "mean_difference": -0.045, "mean_absolute_difference_as_percent_of_the_mean_size": 4.5, "mean_absolute_difference_in_changes_between_members_as_percent_of_their_mean_size": 17.9}, "RPBE against r²SCAN+rVV10": {"on_each_member's_sign": {"agree": 1, "disagree": 1}, "on_each_pair's_order": {"agree": 1, "disagree": 0}, "mean_difference": 1.02, "mean_absolute_difference_as_percent_of_the_mean_size": 102.0, "mean_absolute_difference_in_changes_between_members_as_percent_of_their_mean_size": 38.5}, "ωB97M-V on a cluster against r²SCAN+rVV10": {"on_each_member's_sign": {"agree": 2, "disagree": 0}, "on_each_pair's_order": {"agree": 1, "disagree": 0}, "mean_difference": -0.035, "mean_absolute_difference_as_percent_of_the_mean_size": 3.5, "mean_absolute_difference_in_changes_between_members_as_percent_of_their_mean_size": 17.9}}}, {"quantity": "the reaction energy, in eV", "methods_and_checks": ["Plane-wave PAW DFT on slabs in VASP 6.6.1, with no zero-point terms. A learned potential proposed the structures, r²SCAN+rVV10 converged them, and any other method is a single point on those. This sort of step missed our check against measurements. Against 4 measured apparent activation energies, of silanes with silica's OH and of water with Al–CH₃, with zero-point terms added, r²SCAN+rVV10 was off by 0.27 eV on average (31% of their mean size), and too low in 2. On the same structures the error was 0.26 eV (30%) in HSE06-D3(BJ), 0.28 eV (33%) in rev-vdW-DF2, 0.48 eV (56%) in RPBE. Of 5 differences over 0.3 eV between those cases, r²SCAN+rVV10 had the right sign in 3, and was off by 0.45 eV (55%) on average. One reference was measured in supercritical CO₂, and one is our slope through two measured rates. No barrier of a metal precursor, or on a nitride, was checked. As a rough test of energies, one molecule's ligand exchanges in r²SCAN+rVV10 released this share of a whole cycle's measured heat, which includes the film's condensation: 72% for Al₂O₃. These checks, and any counts of repeated searches, are from calculations in our DFT code, another code. On our DFT code's structures for 81 cases, VASP's barriers and energies differed from that code's by a mean 0.016 eV in r²SCAN+rVV10 (1.4% of their mean size), by 0.009 eV or less in HSE06-D3(BJ) and RPBE (under 1%), and by 0.031 eV in rev-vdW-DF2 (3%). In the 38 quickest of 64 cases that were repeated whole, r²SCAN+rVV10's values differed by a median 0.013 eV (1%). But three of those searches ended with another path or site, and had values up to fourfold, or 1.5 eV, apart. RPBE has no dispersion term, so can put a state that dispersion binds, as it does a large adsorbed molecule, far too high. The methods' agreement is therefore also counted without it. A value “on a cluster” is a hybrid's on the slab, corrected to the named method on a cluster that is cut from it, and so isn't independent of that hybrid's."], "members": [{"member": "Al (monomer)", "note": "In RPBE another of its products lies lower.", "r²SCAN+rVV10": -2.22, "HSE06-D3(BJ)": -2.19, "rev-vdW-DF2": -2.01, "RPBE": -1.19}, {"member": "In", "note": "In RPBE another of its products lies lower.", "r²SCAN+rVV10": -1.56, "HSE06-D3(BJ)": -1.55, "rev-vdW-DF2": -1.51, "RPBE": -1.0}], "agreement": {"margin": 0.03, "all methods but RPBE": {"on_each_member's_sign": {"agree": 2, "disagree": 0}, "on_each_pair's_order": {"agree": 1, "disagree": 0}}, "all methods": {"on_each_member's_sign": {"agree": 2, "disagree": 0}, "on_each_pair's_order": {"agree": 1, "disagree": 0}}, "HSE06-D3(BJ) against r²SCAN+rVV10": {"on_each_member's_sign": {"agree": 2, "disagree": 0}, "on_each_pair's_order": {"agree": 1, "disagree": 0}, "mean_difference": 0.02, "mean_absolute_difference_as_percent_of_the_mean_size": 1.1, "mean_absolute_difference_in_changes_between_members_as_percent_of_their_mean_size": 3.0}, "rev-vdW-DF2 against r²SCAN+rVV10": {"on_each_member's_sign": {"agree": 2, "disagree": 0}, "on_each_pair's_order": {"agree": 1, "disagree": 0}, "mean_difference": 0.13, "mean_absolute_difference_as_percent_of_the_mean_size": 6.9, "mean_absolute_difference_in_changes_between_members_as_percent_of_their_mean_size": 24.2}, "RPBE against r²SCAN+rVV10": {"on_each_member's_sign": {"agree": 2, "disagree": 0}, "on_each_pair's_order": {"agree": 1, "disagree": 0}, "mean_difference": 0.795, "mean_absolute_difference_as_percent_of_the_mean_size": 42.1, "mean_absolute_difference_in_changes_between_members_as_percent_of_their_mean_size": 71.2}}}]}